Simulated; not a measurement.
{"step": "NiCl2* → NiCl* + Cl*", "covered_by": "I*, 7 in the cell, or 6.1 a nm²", "face": "NiSi₂(111)", "about": "Part of a network of reactions for the thermal atomic layer deposition of NiSi2 on itself. The slab was cut from the crystal at rev-vdW-DF2's lattice (a = 5.437 Å), and is 10.9 Å thick, with its lowest 50% of atoms held and Si outermost. In rev-vdW-DF2 it had the lowest surface energy of 18 endings of 9 low-index faces that aren't polar, each in its smallest cell, at chemical potentials midway between those of the film's equilibria with its two neighbouring solids. In rev-vdW-DF2's tests of this slab with Cl, CO and an adatom, a finer k-mesh than the energies' moved an energy of adsorption by up to 0.02 eV (2.5%), a wider cell (where the site was the same) by 0.009 eV (1.1%), and more held layers by 0.01 eV (1.2%), where the percentages are of those energies' mean size.", "method": "Plane-wave PAW DFT in our DFT code. rev-vdW-DF2 made the structures and vibrations, from starts that learned potentials proposed, and r²SCAN+rVV10, optB88-vdW and RPBE are single points on those structures. optB88-vdW is close kin to rev-vdW-DF2, so their agreement shows little. RPBE has no dispersion, so it binds large fragments too weakly, to the slab and to each other. A star marks what is adsorbed. Energies are electronic, with no zero-point energy unless they say so. PET-MAD ran with D3 dispersion. The slab is Ni36Si72, with its lowest 54 atoms held, in a cell of 1.15 nm² by 27.5 Å, with a dipole correction. Its k-mesh is 2×2 shifted for structures and 3×3 shifted for energies, which are extrapolated from a Gaussian smearing of 0.2 eV. Each energy had a search for lower electronic states. rev-vdW-DF2's also tested for a magnet, and the other methods have spin only where it found one. In a bond or a structure the slab's atoms are marked (s) and the layer's (l), and z is from the slab's highest atom under the layer alone. Atoms count as bonded within 1.22 times the sum of their covalent radii plus 0.1 Å, and hollows of different stacking aren't told apart. Wavenumbers are with the slab held still, so by the reduced mass the stretch of a bond to one of its atoms is too low, by up to about half where that atom is much the lighter. The layer is held still too, so the stretch of a heavy atom's bond to one of its light atoms can be several times too low. The layer's copies are spectators, and whatever the equation names is added to them. Every structure has that same count, which stay whole on the slab but are arranged anew, and its energy is taken against the layer alone, as its own search arranged it, which needn't be the lowest way. What is added can squeeze the spectators into the rest of a small cell, which can cost more than on a wide face at this coverage. Only a metal atom that is added, bare or in a complex, may bond to spectators, and not if one of its ligands is their like. Any other bond to one counts as another species, and so as another step. Whether such a layer would form, or last at a process's temperature, isn't tested here. Each reactant and product is at its lowest found, in a cell of its own with the whole layer. But NiCl2* was sought by landing the free molecule, so a lower form may lie behind a barrier. A path may pass through such a form, and the values still count from the given one.", "the_layer_alone_in_rev-vdW-DF2": {"copies_by_their_bonds": {"I to 1 Si": 7}}, "search": "The learned potential PET-MAD began 18 scans and 40 guesses with the bonds half made, tried tops in 80 further arrangements of the spectators, and refined the lowest. DFT tried 2 of its lowest paths, and a lower one may exist. Moves between sites, of the spectators too, are taken to be faster than the step.", "known_errors": ["Against 15 barriers of small molecules on Ru, Rh, Ir and NiAl, derived from measurements (three are those of functionals that match molecular beams, one of them RPBE), the mean absolute error was 0.41 eV (46% of the mean size) in rev-vdW-DF2, 0.50 (55%) in r²SCAN+rVV10, 0.35 (39%) in optB88-vdW and 0.16 (18%) in RPBE. On average rev-vdW-DF2 put the 7 from the gas 0.56 eV (77%) too low, the 5 splittings on the surface 0.29 eV (31%) too low and the 3 recombinations 0.28 eV (22%) too high. In rev-vdW-DF2, 29 differences between them of over 0.2 eV (0.87 on average) were 58% off, and 86% had the right sign. So rev-vdW-DF2 missed our pass mark (0.2 eV and 25%, with differences under 50% off and 85% right in sign). RPBE met it. Trends between faces are barely tested. No measured case had a halogen, a precursor or a large ligand, or was on Mo or a silicide.", "In all 26 whole reactions that were checked against tabulated enthalpies (of metal halides, carbonyls and RuO₄), all four methods put the way from the gaseous precursor to the film too far uphill, by a mean 1.6 to 1.9 eV a molecule (47% to 57% of the mean size). Their spread doesn't show this error, and how it's shared among the steps is unknown.", "That check is of clean faces. Among spectators only two values were checked, water's binding among O on Ru and CO's barrier to burning among O on Rh (with 0.44 of a layer, against the measured 0.5), and the mean absolute error was 0.18 eV (20% of the mean size) in rev-vdW-DF2, 0.33 (37%) in r²SCAN+rVV10, 0.18 (21%) in optB88-vdW and 0.27 (30%) in RPBE. These are too few for a pass.", "A lower arrangement may exist. A fragment that is no step's reactant has seldom had such a start.", "Of 161 random states and tops on covered faces, a search twice as long from another seed found one lower by over 0.1 eV for 29 (18%), by 1.12 eV at most, and only a higher one for 25. It found one for 1 of the 2 that had none.", "In 14 random cases with no spin in the narrower cells, VASP's r²SCAN+rVV10 gave the saddles' heights over their two ends within 0.008 eV of this program's on average (1.0% of their mean size), and 0.04 eV at worst."], "outcome": "The top is a saddle that was converged on DFT's forces, with a negative curvature along its mode. DFT relaxations from its two sides gave the structures before and after it. Those could stop at 0.05 eV/Å, so either may be a shelf and no true minimum. The Ni–Cl distance is already 2.76 Å in the minimum before this saddle, as such a bond is stretched in the reactant too.", "top_above_the_reactants_eV": {"covered": {"rev-vdW-DF2": 0.08, "r²SCAN+rVV10": 0.02, "optB88-vdW": 0.11, "RPBE": 0.1, "range": "0.09 eV, of values near zero (0.09 eV without RPBE)"}, "clean": {"rev-vdW-DF2": 0.06, "r²SCAN+rVV10": -0.07, "optB88-vdW": 0.08, "RPBE": -0.04}}, "top_above_the_free_molecule_eV": {"covered": {"rev-vdW-DF2": -2.86, "r²SCAN+rVV10": -2.67, "optB88-vdW": -2.82, "RPBE": -1.32, "range": "1.54 eV, 64% of their mean size (0.19 eV without RPBE)", "signs": "agree"}, "clean": {"rev-vdW-DF2": -3.12, "r²SCAN+rVV10": -2.84, "optB88-vdW": -3.09, "RPBE": -2.18}}, "top_above_the_products_eV": {"covered": {"rev-vdW-DF2": 0.4, "r²SCAN+rVV10": 0.43, "optB88-vdW": 0.39, "RPBE": 0.41, "range": "0.04 eV, 10% of their mean size (0.04 eV without RPBE)"}, "clean": {"rev-vdW-DF2": 0.95, "r²SCAN+rVV10": 1.05, "optB88-vdW": 0.9, "RPBE": 0.94}}, "reaction_energy_eV": {"covered": {"rev-vdW-DF2": -0.32, "r²SCAN+rVV10": -0.41, "optB88-vdW": -0.28, "RPBE": -0.31, "range": "0.13 eV, 39% of their mean size (0.13 eV without RPBE)", "signs": "agree"}, "clean": {"rev-vdW-DF2": -0.89, "r²SCAN+rVV10": -1.12, "optB88-vdW": -0.81, "RPBE": -0.98}}, "rise_of_the_top_from_the_clean_face_eV": {"rev-vdW-DF2": 0.27, "r²SCAN+rVV10": 0.16, "optB88-vdW": 0.28, "RPBE": 0.86, "range": "0.70 eV, 178% of their mean size (0.12 eV without RPBE)", "signs": "agree"}, "rates": {"about": "By transition-state theory, at kT/h over the highest in free energy of the top and the two sides, with no tunnelling, diffusion or count of equivalent paths. Where two fragments meet, a constant is per site, and is to be multiplied by both coverages. The adsorbate's atoms vibrate harmonically on a rigid slab, with imaginary modes and those under 50 cm⁻¹ raised to that, which understates the entropy of what is loosely bound. They leave out the layer's own vibrations and the entropy of its arrangements.", "°C": [200, 300, 400], "forward": {"rev-vdW-DF2_zero_point_change_to_the_top_eV": 0.0, "rev-vdW-DF2_prefactor_over_the_top_at_300_°C_per_s": "1.7e+12", "log10_rate_constant_per_s": {"rev-vdW-DF2": [11.4, 11.5, 11.6], "r²SCAN+rVV10": [12.0, 12.0, 12.1], "optB88-vdW": [11.0, 11.3, 11.4], "RPBE": [11.2, 11.4, 11.5], "range": [1.0, 0.7, 0.7], "range_without_RPBE": [1.0, 0.7, 0.7]}}, "backward": {"rev-vdW-DF2_zero_point_change_to_the_top_eV": -0.01, "rev-vdW-DF2_prefactor_over_the_top_at_300_°C_per_s": "3.3e+12", "log10_rate_constant_per_s": {"rev-vdW-DF2": [8.3, 9.1, 9.6], "r²SCAN+rVV10": [8.0, 8.8, 9.3], "optB88-vdW": [8.4, 9.1, 9.6], "RPBE": [8.2, 9.0, 9.5], "range": [0.4, 0.3, 0.3], "range_without_RPBE": [0.4, 0.3, 0.3]}}, "from_the_gas": {"about": "Of an ideal gas that is trapped at every collision, and then either leaves or takes this step, on 15 sites a nm². It assumes a free way to where the path begins, which may be a ready hole in the layer, so the real chance may be orders of magnitude lower.", "collisions_per_site_and_s_at_10_Pa": [7100.0, 6400.0, 5900.0], "log10_chance_per_collision_if_the_way_in_is_free": {"rev-vdW-DF2": [0.0, 0.0, 0.0], "r²SCAN+rVV10": [0.0, 0.0, 0.0], "optB88-vdW": [0.0, 0.0, 0.0], "RPBE": [0.0, 0.0, 0.0], "range": [0.0, 0.0, 0.0], "range_without_RPBE": [0.0, 0.0, 0.0]}}}, "in_rev-vdW-DF2": {"apart": {"NiCl2*": "Ni to 1 Ni and 2 Si; Cl to 1 Si (×2); Ni to a spectator's I", "NiCl*": "Ni to 1 Ni and 2 Si; Cl to 1 Si; Ni to a spectator's I (×2)", "Cl*": "Cl to 1 Si"}, "along_the_path": {"before": {"eV_against_the_top_on_the_structures_mesh": -0.08, "parting_Ni1–Cl3_Å": 2.76, "bonded": "Ni to 1 Ni and 2 Si; Cl to 1 Si (×2); Ni to a spectator's I"}, "top": {"eV_against_the_top_on_the_structures_mesh": 0.0, "parting_Ni1–Cl3_Å": 3.56, "bonded": "Ni to 1 Ni and 3 Si; Cl to 1 Si (×2); Ni to a spectator's I"}, "after": {"eV_against_the_top_on_the_structures_mesh": -0.67, "parting_Ni1–Cl3_Å": 4.76, "bonded": "Ni to 3 Ni and 4 Si; Cl to 1 Si (×2); Ni to a spectator's I (×2)"}}, "at_the_top": {"bonds_to_the_slab_Å": {"Ni1–Si(s)": [2.22, 2.31, 2.83], "Ni1–Ni(s)": [2.42], "Cl2–Si(s)": [2.2], "Cl3–Si(s)": [2.08]}, "own_bonds_Å": {"Ni1–Cl2": 2.32}, "bader_charge_e": -1.33, "bader_charges_e": {"Ni1": 0.03, "Cl2": -0.64, "Cl3": -0.73}, "work_function_eV": {"the_layer_alone": 5.1, "with_it": 5.08}, "wavenumbers_cm-1": "29i 98 105 110 142 188 216 290 322", "to_the_nearest_spectators_Å": ["Ni1–I(l) 2.53", "Ni1–I(l) 3.37", "Cl2–I(l) 3.71"], "structure_Å": "Ni1 0.00 0.00 1.16; Cl2 -0.94 -1.83 2.24; Cl3 2.97 -1.75 2.03; Si(s) -0.90 0.48 -1.48; Ni(s) 1.03 -0.67 -0.92; Si(s) -0.94 -1.79 0.04; Si(s) 1.05 1.64 0.10; Si(s) 2.94 -1.75 -0.05; I(l) 1.13 1.54 2.82; I(l) -2.73 1.52 2.41; I(l) -2.79 -5.03 2.48"}}, "notes": ["Past the top further bonds part, to give Ni* + 2 Cl*, so the path doesn't end at the equation's products.", "Where a top lies below the reactants or the products, the barrier is only the rise to the higher of those."], "doubts": ["The barrier to getting through the layer from the gas has no estimate here, and may be what limits this step.", "Some of these results are doubtful; see the notes after them."], "notes_on_the_results": {"doubts": ["On PET-MAD 18 of 48 starts of NiCl2* on the clean face broke up, so it may split as it lands. Its state is only the lowest that stayed whole.", "In rev-vdW-DF2 1 of 4 starts of NiCl* didn't stay as they were. The lowest of those became Ni* + Cl*, 0.10 eV above the given state, which may be short-lived."]}, "run_times": ["a search for a fragment's layers with the learned potential PET-MAD (119 atoms): 1,634 s on 16 vCPUs (AMD EPYC).", "anneals by molecular dynamics, and relaxations with a learned potential, and not DFT (115 atoms): 102 s on one shared H100.", "relaxations with a learned potential, and not DFT (115 atoms): 1 s on one shared H100.", "rev-vdW-DF2 relaxation of a slab in our DFT code, 4 runs (115 atoms): 81 to 157 s each on 16 vCPUs (AMD EPYC).", "rev-vdW-DF2 single point on a slab in our DFT code, with a search for lower electronic states, 3 runs (115 to 118 atoms): 27 to 786 s each on 16 vCPUs (AMD EPYC, Intel Xeon).", "a search for a fragment's poses with the learned potential PET-MAD (111 atoms): 668 s on 16 vCPUs (AMD EPYC).", "a search for a step's saddles with the learned potential PET-MAD, 2 runs (111 to 118 atoms): 1,318 to 2,208 s each on 16 vCPUs (AMD EPYC, Intel Xeon).", "a search for a fragment's poses among spectators with the learned potential PET-MAD (118 atoms): 988 s on 16 vCPUs (Intel Xeon).", "rev-vdW-DF2 search for a saddle and its ends in our DFT code, with the learned potential PET-MAD choosing the steps, 4 runs (118 atoms): 584 to 1,694 s each on 16 vCPUs (Intel Xeon).", "r²SCAN+rVV10 single point on a slab in our DFT code, with a search for lower electronic states, 2 runs (115 to 118 atoms): 217 to 265 s each on 16 vCPUs (AMD EPYC, Intel Xeon).", "optB88-vdW single point on a slab in our DFT code, with a search for lower electronic states, 2 runs (115 to 118 atoms): 91 to 98 s each on 16 vCPUs (AMD EPYC, Intel Xeon).", "RPBE single point on a slab in our DFT code, with a search for lower electronic states, 2 runs (115 to 118 atoms): 80 to 147 s each on 16 vCPUs (AMD EPYC, Intel Xeon).", "rev-vdW-DF2 force constants of an adsorbate by finite differences in our DFT code (118 atoms): 768 s on 16 vCPUs (Intel Xeon)."]}